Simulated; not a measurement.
{"title": "A matched pair for the selective deposition of Ru: Ru(PhEt)(Et-chd), with BuSH as the inhibitor, on TiN(100) and on Si₃N₄", "precursor": "Ru(PhEt)(Et-chd) [(1-ethyl-1,4-cyclohexadiene)(ethylbenzene)ruthenium]", "inhibitor": "BuSH [butanethiol]", "co-reactant": "H₂ [hydrogen]", "series": ["Selective deposition: each precursor, after BuSH [butanethiol], on two surfaces. The first is bare TiN(100), and the second is amorphous Si₃N₄ with 4.3 NH₂ and 4.3 NH per nm²", "Selective deposition: Ru(PhEt)(Et-chd) [(1-ethyl-1,4-cyclohexadiene)(ethylbenzene)ruthenium], after each inhibitor, on two surfaces. The first is bare TiN(100), and the second is amorphous Si₃N₄ with 4.3 NH₂ and 4.3 NH per nm²"], "method": "Plane-wave PAW DFT, on periodic slabs. Learned potentials quenched any glass and proposed the poses and paths, and r²SCAN+rVV10 refined the lowest, so it gives the structures, bond lengths and charges. The other functionals' energies are single points on those structures, with hybrids only where the slab has a gap. A lower pose or path may exist, and only a few sorts of first reaction were searched. On a layer those were up to three sorts at what is left of the surface, and one attack on the inhibitor.", "known_errors": "Such calculations failed our test of whether they predict a measured selectivity. A kinetic rule, which we fixed beforehand, turned their energies into a call of growth on one surface, on the other, or with no selectivity. It was right for 22 of 50 published cases (44%), where always saying “no selectivity” is right for 25. Of the 25 selective cases it got 6 and had 3 backwards, and it called 9 of the other 25 selective. Where all the functionals agreed it was right for 19 of 38. On 24 further cases it got 11, as does that same guess. This tests the slabs, the energies and that rule together, and says nothing of any one energy's accuracy. The simpler comparisons of rates that are given here weren't tested themselves, and neither they nor the methods' agreement should be read as a forecast of whether or where a film grows. Each surface is one small, ideal patch, which is taken to stay as it is. A rate is that of the most reactive site that was found, however scarce, so a face with few such sites can seem as reactive as one with many. Steps, grain boundaries, dirt, later reactions, the precursor's decomposition in the gas and the growth of nuclei are left out, so a ratio of first steps' rates isn't a film's selectivity. This method's transition states missed our check against measurements: r²SCAN+rVV10 put 18 of 19, mostly of small molecules on silicon and metals, lower against the gas than experiments do, and was off by 0.38 eV on average (76% of their mean size, or 3.7 decades in a rate at 250 °C), and rev-vdW-DF2 by 0.30 eV (59%). A second check judged r²SCAN+rVV10's mean errors by pass marks that we fixed beforehand. Its measurements are mostly of small molecules, and its desorptions mostly of weakly bound ones, near 200 K. The 55 free-energy barriers to desorption from metals were 22% off, mostly too high, which passes, but is no better than guessing one value for all (rev-vdW-DF2 was 30% off, mostly too low, and misses). Without Au and Ag r²SCAN+rVV10's error is 32%, which would miss. The 31 on bare oxides and graphite were 18% off, which passes (rev-vdW-DF2 was 29% off, and misses). The 20 prefactors of desorption were 1.5 decades off, mostly too high, which only just passes, but is no better than guessing one value for all. The 16 free-energy barriers to a first reaction on metals were 26% off, mostly too low, which misses (rev-vdW-DF2 was 26% off, mostly too low, and misses). The 14 free-energy barriers to a layer's decomposition on metals were 51% off, mostly too high, which misses, and is no better than guessing one value for all (rev-vdW-DF2 was 50% off, and misses). The worst was four times too high, in a perfect layer that left its fragments no free site, and 3 more layers gave no value. The 10 chances that a precursor reacts at a collision were 4.2 decades off, too high in 8, which misses, and is no better than guessing one value for all (rev-vdW-DF2 was 4.0 decades off, too high in 8, and misses). About half of those references are our estimates from the dose that saturates a face, whereas the calculation is for its best site. The 12 chances that H₂ or CH₄ reacts at a collision with a metal were 1.6 decades off, too high in 12, which passes (rev-vdW-DF2 was 1.0 decades off, too high in 10, and passes). The 43 full layers' densities were 27% off, which misses. On metals the outcome was right for 42 of 43 molecules that react on heating, and 18 of 27 that leave whole, which misses. Another 5 of its slowest cases hadn't ended. No rate was checked for a precursor of Mo, Ru or Hf, on a native oxide, or for any precursor on a layer. The Si₃N₄ slab isn't in its lowest form. The values here count from the slab as it was prepared, unless they say otherwise.", "definitions": "Energies are electronic ones, in eV, with no zero-point term. A binding energy, a top and a reaction energy count from the surface and the molecule apart, and are negative where they lie lower. A reaction's top is its highest saddle, or what stands in for one, and its products may lie higher still. Its barrier is that top above the whole molecule's bound state, as it's given. No barrier was searched between that state and the gas or a path's start, so the desorption barrier is taken as the binding's size. A reaction's values are those of the site where its path was followed, and its product may lie lower at another. A table of the fastest reaction's rates takes each method's own fastest at each temperature. But on a layer each reaction's way in from the gas was followed too, and gives the top where it's the harder step. A layer's loss counts from the intact layer, with any co-reactant apart. It's that of one of the better-held molecules, so a weaker one may go sooner, and the last ones later. A method that has no value for it is given r²SCAN+rVV10's in the fates. Those and the uptakes are a freshly dosed layer's, before any co-reactant. A star marks what is bound to the surface, and ·H a molecule or ligand that has taken up a hydrogen.", "rates": {"about": "Rates are by transition-state theory, from each named method's energies on r²SCAN+rVV10's structures, with a value for each temperature. The spread is the range of the methods' logarithms. rev-vdW-DF2 and optB88-vdW are close kin, so their agreement shows little. Gases are ideal, with their translation, rigid rotation, symmetry number and spin. Calculated vibrations are r²SCAN+rVV10's harmonic ones, of the whole molecule and of the surface's light atoms that it engages. A small imaginary one counts as real, and any under 50 cm⁻¹ is raised to that. Estimated vibrations come from a rule of ours, which turns a gas's rigid motions into soft vibrations and is fitted to calculated ones, so their prefactors are only typical ones. On 919 calculated states, most of them outside that fit, it misses the free energy's thermal part by 12% on average (about 13-fold in a rate at 280 °C), and by far more with bulky ligands, so it's shifted to match a like calculated state where there is one. For a bulky precursor that is bonded or reacting on an insulator's layer, that shift instead comes from fits of ours to how tightly its structure is held, made on about 4,000 calculated states. With each face left out in turn, they miss those states' thermal part by 5% on average (about threefold in a rate at 250 °C). They're less sure in the most crowded states, and at a top that is no saddle. On a conductor's layer the same fits are used, and are less sure, since they were made on insulators. They're corrected there by half of their mean miss on the clean face, for that precursor or else for others. Every site is taken to cover 0.2 nm², to match the calculated one, to ignore its neighbours and to trap each molecule that strikes it while it's empty. Desorption follows from that by detailed balance. “At once” marks a constant over kT/h, about 10¹³ s⁻¹, where this theory fails and no spread is given. A reaction's rate is how fast an unreacted site is converted for good, if that were its only reaction. A product can fall back until its by-product leaves, or until a further step uses it up, which is assumed to take a second. Only the time that a site spends unreacted is counted, so a rate can exceed that step's. A layer's group that leaves as a molecule counts as lost only once it's in the gas. An H atom that splits off an arriving molecule on a metal is assumed not to return. The rate includes the wait for a molecule, so it can't exceed the collisions, and methods that all reach that limit may still differ on the barrier. Tunnelling, other conformers and a weakly bound molecule's free gliding are left out, so the spread isn't the whole error. These are single steps on an ideal face, and not rates of growth.", "celsius": [150, 250, 350], "pressures_Pa": {"precursor": 10, "inhibitor": 100, "co-reactant": 100}}, "surfaces": {"TiN(100)": {"is": "bare TiN(100)", "work_function_eV": {"r²SCAN+rVV10": 2.79}}, "Si₃N₄": {"is": "amorphous Si₃N₄ with 4.3 NH₂ and 4.3 NH per nm²", "note": "This is one patch of 1.2 nm² of one glass, whose sites differ from each other and from other patches'. Its top has tetrahedra that share an edge, which may be unusually reactive.", "slab's_band_edges_from_the_vacuum_eV": {"r²SCAN+rVV10": {"highest_filled": -4.53, "lowest_empty": -0.76}, "HSE06-D3(BJ)": {"highest_filled": -5.15, "lowest_empty": -0.75}}}}, "precursor_on_the_clean_surfaces": {"TiN(100)": {"cell": "1.16 nm², 104 atoms before the gas, 3×3 k-points and 510 eV", "doubts": ["Some of these results are doubtful; see the notes after them."], "whole_molecule": {"held_by": "no bond or hydrogen bond, going by distances", "shortest_distances_Å": {"its H to the face's Ti": 2.38}, "its_most_stretched_bond": "Ru–C, by 4%", "bader_charge_of_the_bound_molecule_e": -0.11, "binding_energy_eV": {"r²SCAN+rVV10": -1.24, "rev-vdW-DF2": -1.01, "optB88-vdW": -1.31, "spread": "0.30 eV (24%)"}, "vibrations": "calculated", "desorption": {"log10_rate_constant_per_second": {"r²SCAN+rVV10": [4.2, 6.9, 8.7], "rev-vdW-DF2": [7.0, 9.2, 10.6], "optB88-vdW": [3.4, 6.2, 8.1], "spread": [3.6, 3.0, 2.5]}}}, "fastest_reaction_by_r²SCAN+rVV10_at_250_C": {"equation": "Ru(PhEt)(Et-chd) → Ru(PhEt)* + Et-chd*", "doubts": ["Some of these results are doubtful; see the notes after them."], "sort": "scission of its Ru–Et-chd bond", "lengths_at_its_top_Å": {"Ru–C, parting": 2.12}, "bader_charge_of_the_gas's_atoms_at_its_end_e": -0.46, "vibrations": "calculated", "log10_prefactor_per_second_at_250_C": 13.0, "notes_on_the_results": {"doubts": ["Another proposed path, which might be lower, came to nothing in DFT.", "Its saddle is very loose, or another motion's.", "On its path the molecule comes near its periodic image, so the values include that contact.", "Its reaction energy is that of a lower form of the product, to which no way was calculated."]}}, "other_reactions": [{"equation": "Ru(PhEt)(Et-chd) → Ru(Et-chd)* + PhEt*", "notes_on_the_results": {"doubts": ["No path was found."]}}], "notes_on_the_results": {"doubts": ["The bound molecule comes within 2.4 Å of its periodic image, so its energy includes that contact.", "The lowest pose, at -1.90 eV in r²SCAN+rVV10, has one of the molecule's own bonds open. It isn't taken as the bound molecule, as a reaction's path opens such a bond on its way. That can be easy, and a molecule that settles in that pose is held more firmly, and may face higher barriers, than is given.", "No result was reached for scission of its Ru–PhEt bond, which might be fast."]}}, "Si₃N₄": {"cell": "1.16 nm², 105 atoms before the gas, 1×1 k-points and 510 eV", "doubts": ["Some of these results are doubtful; see the notes after them."], "whole_molecule": {"held_by": "no bond or hydrogen bond, going by distances", "shortest_distances_Å": {"its H to the face's Si": 2.91}, "bader_charge_of_the_bound_molecule_e": -0.02, "binding_energy_eV": {"r²SCAN+rVV10": -1.01, "rev-vdW-DF2": -0.88, "optB88-vdW": -1.17, "HSE06-D3(BJ)": -1.16, "ωB97M-V": -1.13, "spread": "0.29 eV (29%)"}, "vibrations": "calculated", "desorption": {"log10_rate_constant_per_second": {"r²SCAN+rVV10": [7.4, 9.5, 10.8], "rev-vdW-DF2": [8.9, 10.7, 11.9], "optB88-vdW": [5.5, 7.9, 9.5], "HSE06-D3(BJ)": [5.7, 8.1, 9.7], "ωB97M-V": [8.3, 9.9]}}}, "fastest_reaction_by_r²SCAN+rVV10_at_250_C": {"equation": "Ru(PhEt)(Et-chd) → Ru(PhEt)* + Et-chd", "doubts": ["Its top is the highest structure on the lowest way through all that DFT's search calculated, and may be no true saddle.", "Some of these results are doubtful; see the notes after them."], "sort": "loss of its Et-chd to the gas", "lengths_at_its_top_Å": {"Ru–C, parting": 4.72, "Ru–N, forming": 2.32}, "desorption_barrier_of_the_by_product_eV": {"rev-vdW-DF2": 0.47, "optB88-vdW": 0.73, "HSE06-D3(BJ)": 0.61}, "vibrations": "calculated", "log10_prefactor_per_second_at_250_C": 15.1, "notes_on_the_results": {"doubts": ["An approximate top stands in for its transition state, so its rate is rough.", "The total spin changes on its way, and that crossing wasn't calculated."]}}, "other_reactions": [{"equation": "N–H* + Ru(PhEt)(Et-chd) → N–Ru(PhEt)(Et-chd·H)*", "doubts": ["Some of these results are doubtful; see the notes after them."], "notes_on_the_results": {"doubts": ["At 250 °C its product mostly falls back.", "Its path passes through a reacted state 0.4 eV below its product in r²SCAN+rVV10, in which the new bonds aren't yet those of the equation. The reaction may stop there, and that earlier step has no rate of its own here."]}}, {"equation": "N–H* + Ru(PhEt)(Et-chd) → N–Ru(Et-chd)(PhEt·H)*", "doubts": ["Some of these results are doubtful; see the notes after them."], "notes_on_the_results": {"doubts": ["At 250 °C its product mostly falls back.", "On its path the molecule comes near its periodic image, so the values include that contact."]}}], "notes_on_the_results": {"doubts": ["The bound molecule comes within 2.9 Å of its periodic image, so its energy includes that contact."]}}}, "inhibitor_on_the_clean_surfaces": {"TiN(100)": {"cell": "1.16 nm², 104 atoms before the gas, 3×3 k-points and 510 eV", "whole_molecule": {"held_by": "1 bond between its S and the face's Ti", "shortest_distances_Å": {"its S to the face's Ti": 2.68}, "bader_charge_of_the_bound_molecule_e": -0.04, "binding_energy_eV": {"r²SCAN+rVV10": -1.06, "rev-vdW-DF2": -0.93, "optB88-vdW": -1.07, "spread": "0.14 eV (13%)"}, "vibrations": "calculated", "desorption": {"log10_prefactor_per_second_at_250_C": 17.6, "log10_rate_constant_per_second": {"r²SCAN+rVV10": [6.0, 8.3, 9.8], "rev-vdW-DF2": [7.6, 9.6, 10.8], "optB88-vdW": [8.2, 9.7]}}}, "fastest_reaction_by_r²SCAN+rVV10_at_250_C": {"equation": "BuSH → SBu* + H*, by S–H scission, with the H going to the face's N", "doubts": ["Some of these results are doubtful; see the notes after them."], "sort": "scission of its S–H bond at the face's N", "lengths_at_its_top_Å": {"S–H, parting": 1.55, "H–N, forming": 1.45}, "bader_charge_of_the_gas's_atoms_at_its_end_e": -0.27, "vibrations": "calculated and estimated", "log10_prefactor_per_second_at_250_C": 13.4, "notes_on_the_results": {"doubts": ["By r²SCAN+rVV10 at 250 °C its H could return within a second, so its rate holds only if that H is carried off."]}}, "other_reactions": [{"equation": "BuSH → SBu* + H*, by S–H scission, on the face's metal atoms"}, {"equation": "BuSH → SH* + C₄H₉*"}]}, "Si₃N₄": {"cell": "1.16 nm², 105 atoms before the gas, 1×1 k-points and 510 eV", "whole_molecule": {"held_by": "1 hydrogen bond between its H and the face's N and 1 hydrogen bond between its S and the face's H", "shortest_distances_Å": {"its H to the face's N": 2.03, "its S to the face's H": 2.5}, "bader_charge_of_the_bound_molecule_e": -0.04, "binding_energy_eV": {"r²SCAN+rVV10": -0.77, "rev-vdW-DF2": -0.71, "optB88-vdW": -0.87, "HSE06-D3(BJ)": -0.88, "ωB97M-V": -0.77, "spread": "0.17 eV (22%)"}, "vibrations": "calculated", "desorption": {"log10_prefactor_per_second_at_250_C": 17.4, "log10_rate_constant_per_second": {"r²SCAN+rVV10": [9.4, 10.9, 11.9], "rev-vdW-DF2": [10.1, 11.5, 12.4], "optB88-vdW": [8.2, 9.9, 11.1], "HSE06-D3(BJ)": [8.0, 9.8, 11.0], "ωB97M-V": [9.4, 10.9, 11.9], "spread": [2.1, 1.7, 1.4]}}}, "fastest_reaction_by_r²SCAN+rVV10_at_250_C": {"equation": "NH₂* + BuSH → SBu* + NH₃", "sort": "condensation of its S–H with the face's N–H group", "lengths_at_its_top_Å": {"S–H, parting": 2.42, "H–N, forming": 1.02, "Si–S, forming": 2.84}, "reaction_energy_with_the_by_product_in_the_gas_eV": {"r²SCAN+rVV10": -0.19, "rev-vdW-DF2": -0.22, "optB88-vdW": -0.29, "HSE06-D3(BJ)": -0.34, "ωB97M-V": -0.2, "spread": "0.15 eV (79%)"}, "the_same_with_the_product_settled_to_a_lower_form_which_the_rates_do_not_use_eV": {"r²SCAN+rVV10": -0.32, "rev-vdW-DF2": -0.33, "optB88-vdW": -0.42, "HSE06-D3(BJ)": -0.46, "ωB97M-V": -0.36, "spread": "0.14 eV (44%)"}, "desorption_barrier_of_the_by_product_eV": {"r²SCAN+rVV10": 0.54, "rev-vdW-DF2": 0.51, "optB88-vdW": 0.57, "ωB97M-V": 0.55}, "vibrations": "calculated", "log10_prefactor_per_second_at_250_C": 11.6}, "other_reactions": [{"equation": "BuSH → SBu* + H*, by S–H scission, opening one of the face's Si–N bonds", "notes_on_the_results": {"doubts": ["At 250 °C its product mostly falls back."]}}]}}, "inhibitor_layers": {"TiN(100)": {"form": "a layer of C₄H₉S from BuSH, held by S–Ti bonds (BuSH → C₄H₉S* + ½ H₂)", "doubts": ["Some of these results are doubtful; see the notes after them."], "molecules_in_the_cell": 10, "molecules_per_nm2": 5.6, "height_Å": 7.6, "bonds_to_the_face": {"S–Ti": {"for_each_molecule": 1.8, "mean_Å": 2.59}}, "share_of_the_face_hidden_from_above": 1.0, "widest_opening_from_above_Å": 0.1, "widest_opening_with_one_missing_Å": 0.3, "energy_of_adding_the_first_eV": {"r²SCAN+rVV10": -1.57, "rev-vdW-DF2": -1.33, "optB88-vdW": -1.49, "spread": "0.24 eV (15%)"}, "loss_by_heat": {"equation": "C₄H₉S* → C₄H₉* + S*", "doubts": ["Like thiolates on this face pass their alkyl to a neighbour's S, over far lower tops. No such path was calculated here, so the layer may go sooner than this.", "Some of these results are doubtful; see the notes after them."], "reaction_energy_eV": {"r²SCAN+rVV10": 2.25, "rev-vdW-DF2": 2.47, "optB88-vdW": 2.38, "spread": "0.22 eV (10%)"}, "vibrations": "calculated and estimated", "notes_on_the_results": {"doubts": ["By r²SCAN+rVV10 at 250 °C its product mostly falls back, so its rate of crossing is an upper limit on its decomposing by this path.", "A stretch of its way has no located saddle, and a higher one may lie there.", "In C₄H₉S* → C₄H₉* + S* nothing was followed to the gas. Its products lie where the path ended, which may be far above their lowest places. So the molecule may decompose nearly as fast as it crosses that top.", "The layer is crowded, in that its weakest molecule gains up to 0.6 eV less than a lone one in r²SCAN+rVV10. Any one molecule's loss can relieve that, so a fast loss may only thin the layer."]}}, "loss_by_H₂": {"equation": "C₄H₉S* + H₂ → BuSH + H* (one of its paths)", "doubts": ["Some of these results are doubtful; see the notes after them."], "vibrations": "calculated", "notes_on_the_results": {"doubts": ["A stretch of its way has no located saddle, and a higher one may lie there.", "This is of H₂'s binding. No bound state of the whole molecule was found.", "The layer is crowded, in that its weakest molecule gains up to 0.6 eV less than a lone one in r²SCAN+rVV10. Any one molecule's loss can relieve that, so a fast loss may only thin the layer."]}}, "notes_on_the_results": {"doubts": ["The program warned of the cell with 8 molecules (density in vacuum).", "The program warned of the cell with 10 molecules (density in vacuum).", "The program warned of the cell with 11 molecules (density in vacuum)."]}}, "Si₃N₄": {"height_Å": 4.0, "bonds_to_the_face": {"S–Si": {"for_each_molecule": 1.0, "mean_Å": 2.16}}, "share_of_the_face_hidden_from_above": 0.75, "face's_protons_left_in_the_cell": {"N–H": 9}, "energy_of_adding_the_first_eV": {"r²SCAN+rVV10": -0.42, "rev-vdW-DF2": -0.42, "optB88-vdW": -0.54, "HSE06-D3(BJ)": -0.61, "ωB97M-V": -0.45, "spread": "0.19 eV (45%)"}, "notes_on_the_results": {"doubts": ["By r²SCAN+rVV10 this form wouldn't be taken up in 100 s at 100 Pa and then stay for a second, between 100 and 300 °C, so the layer may not form."]}}}, "precursor_on_a_full_layer": {"TiN(100)": {"cell": "1.78 nm², with 300 atoms in the slab and its layer, 2×2 k-points and a cutoff of 510 eV", "not_searched": ["The clean face's reaction Ru(PhEt)(Et-chd) → Ru(Et-chd)* + PhEt* wasn't searched here."], "whole_molecule": {"held_by": "no bond or hydrogen bond, going by distances", "shortest_distances_Å": {"its H to an inhibitor's H": 2.25}, "height_of_its_Ru_above_the_undisturbed_layer's_highest_heavy_atom_Å": 4.5, "bader_charge_of_the_bound_molecule_e": 0.01, "binding_energy_eV": {"r²SCAN+rVV10": -0.52, "rev-vdW-DF2": -0.47, "optB88-vdW": -0.72, "spread": "0.25 eV (48%)"}, "vibrations": "estimated", "desorption": {"log10_rate_constant_per_second": {"r²SCAN+rVV10": ["at once", "at once", "at once"], "rev-vdW-DF2": ["at once", "at once", "at once"], "optB88-vdW": [11.8, "at once", "at once"]}}}, "notes_on_the_results": {"doubts": ["The search met a form of the layer that lies 0.61 eV below the one that it was given, and its energies count from that."]}}, "Si₃N₄": "It wasn't calculated, since this layer isn't shown to stay at any of these temperatures, by any of the methods."}, "precursor_on_a_layer_with_one_molecule_missing": {"TiN(100)": {"cell": "1.78 nm², with 286 atoms in the slab and its layer, 2×2 k-points and a cutoff of 510 eV", "not_searched": ["The clean face's reaction Ru(PhEt)(Et-chd) → Ru(Et-chd)* + PhEt* wasn't searched here."], "whole_molecule": {"held_by": "no bond or hydrogen bond, going by distances", "shortest_distances_Å": {"its C to an inhibitor's H": 2.54}, "height_of_its_Ru_above_the_undisturbed_layer's_highest_heavy_atom_Å": 3.1, "bader_charge_of_the_bound_molecule_e": 0.02, "binding_energy_eV": {"r²SCAN+rVV10": -0.63, "rev-vdW-DF2": -0.57, "optB88-vdW": -0.89, "spread": "0.32 eV (51%)"}, "vibrations": "estimated", "desorption": {"log10_rate_constant_per_second": {"r²SCAN+rVV10": [12.9, "at once", "at once"], "rev-vdW-DF2": ["at once", "at once", "at once"], "optB88-vdW": [9.8, 11.6, 12.8]}}}, "notes_on_the_results": {"doubts": ["The search met a form of the layer that lies 0.19 eV below the one that it was given, and its energies count from that."]}}, "Si₃N₄": "It wasn't calculated, since this layer isn't shown to stay at any of these temperatures, by any of the methods."}, "comparison": {"about": "These are calculated steps on ideal slabs, and no forecast of whether or where a film grows, even where the methods agree. A rule that we built on such steps called 22 of 50 published cases of selective deposition rightly (44%), where always saying “no selectivity” gets 25. What follows comes from the same states as the rates above. The precursor's uptake is how often an empty site gains it for at least a second. Where the bound molecule stays that long, every collision is assumed to count, less any that a calculated saddle before that state turns back. Otherwise it's the collisions times the chance of its likeliest reaction that leaves its central atom there. It has a range where a product can fall back or carry that atom off, or where the whole molecule, if it ignored its neighbours, would fill most sites but leaves within a second, as the further step that uses that state up takes a second or no time. Where r²SCAN+rVV10 has a by-product leave within that second, its calculated exit is the further step, and gives no range. By our own criterion the inhibitor stays where a lone molecule takes the layer's form within 100 s at 100 Pa, and then can't return to the gas within a second. A form that loses an H to a metal, or an acidic one to a bare metallic nitride's N or a metal's adsorbed O (whose hop to the metal is assumed), stays instead unless it's over 0.2 eV uphill in free energy, with that H adsorbed or gone as H₂ at 0.1 Pa, and always where we lack the H's energy. The layer is then taken to be complete, unless heat removes one of its molecules, or takes one over the top of a scission on a metal (other than a β hydrogen's), within a second, which may only thin it, and the precursor then has no rate. Nor has it where a form that wouldn't last crosses such a top, or loses one of two fragments other than H, sooner than it returns to the gas. Otherwise, where no form stays the surface is taken to be clean, though a few molecules may still break there, and where only another form does, whose layer wasn't calculated, the precursor has no rate. A layer is full by our own cut-off on what a further molecule gains, and a missing molecule's site is as it was before the inhibitor came. Further bonds, cross-links and reactions of a molecule's leftover ligands are left out, and only a few sorts of loss were searched. A form that has given off a by-product is assumed not to return, though on a hydroxylated oxide it might, by taking a neighbouring OH's proton.", "the_inhibitor's_fate": {"TiN(100)": {"note": "These leave out a possible way of decomposing, which wasn't searched.", "r²SCAN+rVV10": ["stays", "stays", "stays"], "rev-vdW-DF2": ["stays", "stays", "stays"], "optB88-vdW": ["stays", "stays", "stays"]}, "Si₃N₄": {"r²SCAN+rVV10": ["reacts too slowly to stay", "reacts too slowly to stay", "reacts too slowly to stay"], "rev-vdW-DF2": ["reacts too slowly to stay", "reacts too slowly to stay", "reacts too slowly to stay"], "optB88-vdW": ["reacts too slowly to stay", "reacts too slowly to stay", "reacts too slowly to stay"], "HSE06-D3(BJ)": ["reacts too slowly to stay", "reacts too slowly to stay", "reacts too slowly to stay"], "ωB97M-V": ["reacts too slowly to stay", "reacts too slowly to stay", "reacts too slowly to stay"]}}, "log10_of_the_precursor's_uptake_on_TiN(100)_over_that_on_Si₃N₄": {"without the inhibitor": {"r²SCAN+rVV10": ["8.6 to 10.9", 7.9, 6.2], "rev-vdW-DF2": ["5.5 to 11.6", "4.7 to 8.9", "4.2 to 7.2"], "optB88-vdW": ["5.9 to 18.2", "5.0 to 8.8", "4.4 to 6.5"], "spread": [7.3, 3.2, 2.0]}}, "at_250_C": {"the inhibitor": "By r²SCAN+rVV10, on TiN(100) the inhibitor stays, and on Si₃N₄ it reacts too slowly to stay. On TiN(100) the layer's form lasts only if the H that it loses is carried off. On TiN(100) the layer may decompose far sooner than calculated, by a scission that wasn't searched. On Si₃N₄ the inhibitor would react in about 10^4.7 s, so a longer dose or a slightly lower barrier would leave some of it.", "without the inhibitor": "By r²SCAN+rVV10, on TiN(100) the precursor is taken up by reacting (Ru(PhEt)(Et-chd) → Ru(PhEt)* + Et-chd*), at about 10^-3 s⁻¹. On TiN(100) that reaction may have an easier way than the one that is given, so the rate may be too low. On TiN(100) a reaction whose path wasn't found could be faster. On Si₃N₄ the precursor is taken up by reacting (Ru(PhEt)(Et-chd) → Ru(PhEt)* + Et-chd), at under 10^-10 s⁻¹. On Si₃N₄ the top is approximate, so the rate is rough. On Si₃N₄ that reaction may have an easier way than the one that is given, so the rate may be too low. Its calculated uptake is at least tenfold faster on TiN(100) by all 3 methods. It's under 10^-4 s⁻¹ on both by rev-vdW-DF2."}}, "run_times": {"about": "Measured hours of all the calculations that this pair draws on, most of which other records share. A card is a GPU.", "programs": ["dft", "dft", "PET-MAD-S 1.6.0", "simple-dftd3 1.7"], "r²SCAN+rVV10": {"core_hours": 2452.91, "card_hours": 2.1}, "rev-vdW-DF2": {"core_hours": 196.91}, "optB88-vdW": {"core_hours": 223.88}, "HSE06-D3(BJ)": {"core_hours": 0.2, "card_hours": 0.18}, "ωB97M-V": {"core_hours": 0.56, "card_hours": 0.29}, "searches, and other runs": {"core_hours": 1168.48, "card_hours": 0.29}}}